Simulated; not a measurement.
{"formula": "Na2CdSnS4", "space_group": "I-4", "property": "piezoelectric response", "method": {"name": "r²SCAN+rVV10, from the Berry phases and stresses of strained cells, the Born charges and the vibrations at Γ, at 0 K, with the response to a field in r²SCAN", "program": "dft", "known_error": "In our tests of r²SCAN on three crystals like wurtzite, d₃₃ was 2 to 20% from the measured one, and a soft crystal's coefficients, or those whose electrons' and atoms' parts largely cancel, can be much further off."}, "notes": ["The coefficients are the independent ones of one domain, in Voigt's notation, with x along a and y in the plane of a and b. e is for a held strain, and d for a free crystal. Both change sign in the inverted crystal.", "The values leave out spin–orbit coupling.", "The remaining notes are on the crystal's structure and ground state.", "The gap in r²SCAN+rVV10 is typically 20 to 30% too narrow, by our tests."], "caution": "Some of these results are doubtful; see the notes after them.", "structure": {"cell": {"a": 6.538, "c": 9.685}, "sites": [["Na", "2a", 0, 0, 0], ["Na", "2c", 0, 0.5, 0.25], ["Cd", "2b", 0, 0, 0.5], ["Sn", "2d", 0, 0.5, 0.75], ["S", "8g", 0.2122, 0.2657, 0.6243]], "relaxed_in": "r²SCAN+rVV10", "starting_structure": "a calculated one from the Materials Project"}, "values": {"largest_longitudinal_e_C_per_m2": 0.49, "largest_longitudinal_d_pC_per_N": null, "largest_shear_d_pC_per_N": null, "size_of_hydrostatic_d_pC_per_N": 0.0, "largest_longitudinal_g_mV_m_per_N": null, "largest_thickness_coupling_k2_percent": 6.9, "largest_shear_thickness_coupling_k2_percent": 34.6, "largest_clamped_film_e31f_C_per_m2": 1.09, "largest_harvesting_figure_GPa": 13.5, "e_C_per_m2": {"e14": 0.27, "e15": 0.01, "e31": 0.02, "e36": 0.74}, "d_pC_per_N": null, "elastic_constants_GPa": {"C11": 61.3, "C12": 29.2, "C13": 29.8, "C33": 23.2, "C44": 15.4, "C66": 2.2, "C16": -1.1}}, "ground_state": {"method": "r²SCAN+rVV10", "program": "dft", "energy_above_hull_meV_per_atom": 49, "magnetic_order": "none"}, "notes_on_the_results": {"notes": ["Strain coefficients, for a free crystal, as calculated but too unsure to count: d₁₄ = 17.6, d₁₅ = 0.8, d₃₁ = 12.5 and d₃₆ = 342 pC/N.", "The longitudinal e is largest in size along (x, y, z) = (0.58, 0.58, 0.58), at +0.49 C/m². Of that, −0.39 comes from the electrons with the atoms held, and +0.88 from the atoms' shifts.", "A plate's most nearly longitudinal thickness vibration has a coupling k² of up to 6.9%, with the plate's normal along (x, y, z) = (0.57, 0.54, 0.62). Along it, the static permittivity with the cell held is 7.6, and the stiffness against stretching is 50 GPa. A shear thickness vibration's k² is up to 34.6%, with the normal along (x, y, z) = (0.04, 0.86, 0.50). Its motion is along (x, y, z) = (1.00, −0.04, −0.01), with an e of 0.44 C/m² in size and a stiffness at zero field of 5.5 GPa. The static permittivity along that normal is 7.4.", "In a film that its substrate holds in the plane, the transverse coefficient e₃₁,f, which is the charge on its faces for a stretch in the plane, is up to 1.09 C/m² in size, with the film's normal along (x, y, z) = (0.43, 0.58, 0.69). With that normal, e₃₁,f is −1.09 C/m² for a stretch along (x, y, z) = (−0.62, 0.75, −0.25), against −0.42 for one across that. Of the −1.09, +0.65 comes from the electrons with the atoms held, and −1.74 from the atoms' shifts. The harvesting figure e₃₁,f²/ε is up to 13.5 GPa, with the normal along (x, y, z) = (0.53, 0.53, 0.66), where e₃₁,f is 1.06 C/m² in size and the film's relative permittivity is 9.5.", "The strain coefficients d are too unsure to count one by one, since together they would change by more than a quarter with C₁₁, C₂₂, … C₆₆ each 1 GPa stiffer and the vibrations stiffer by their likely error. Most of that change comes from the vibrations, the lowest of which is at 74 cm⁻¹. So stiffened, the largest longitudinal d would be 45.9 pC/N, a plate's largest voltage coefficient g would be 439 mV m/N and the largest shear coefficient would be 206 pC/N. The crystal isn't polar, so an equal pressure on all sides gives no polarisation.", "Those oversensitive figures came out as follows: the largest longitudinal d 72.7 pC/N, a plate's largest g 585.4 mV m/N and the largest shear coefficient 342.6 pC/N.", "The remaining notes are on the crystal's structure and ground state.", "The crystal's relaxation began in space group C2 with 8 atoms in the primitive cell, and ended within 0.03 Å of the higher symmetry of space group I-4."]}, "run_times": {"this_property": ["r²SCAN+rVV10 finite-difference Γ-point phonons with their ground state (8 atoms, 4×4×4 k-mesh): 58 s on 16 vCPUs (AMD EPYC).", "r²SCAN DFPT permittivity and Born charges with their ground state (8 atoms, 4×4×4 k-mesh, further k-points of its own for the field's response): 19 s on 16 vCPUs (AMD EPYC).", "r²SCAN+rVV10 single point with Berry-phase polarisation, 9 runs (8 atoms, 4×4×4 k-mesh): 11 to 17 s each on 4 vCPUs (AMD EPYC), summing to 2.1 min.", "Together these used 29 vCPU-minutes."]}}